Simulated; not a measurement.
{"material": "amorphous Sc₀.₆Zr₀.₄O₁.₇ on GaN", "family": "amorphous insulators on GaN and silicon carbide", "design": {"channel": "GaN", "host": "Sc", "guest": "Zr", "share": 0.4, "nitrogen": 0}, "what": "one periodic stack of amorphous Sc₀.₆Zr₀.₄O₁.₇ and GaN(0001), with two interfaces", "formula": "Ga120Sc24Zr16H18N120O77", "method": "Quenched from the melt with the learned potential PET-MAD, and partly relaxed in r²SCAN with the channel's inner planes held. The barriers use this stack's line-up, HSE06 edges for the channel, and dielectric-dependent PBE0 edges for the vibrating glass. The channel is two mirrored halves, whose backs are capped with hydrogen and face each other across a gap.", "check_against_measurements": {"summary": "Barriers for holes were compared with 18 photoemission values from three groups, mostly of simple oxides on GaN. A change of insulator within one group's values was 0.63 eV off, against 1.03 eV for predicting no change, but among the metal oxides alone it was hardly better than predicting no change. Barriers for electrons failed the same check (1.6 eV off, no better than no change), and oxynitrides, the interface's own dipole and the other properties are unchecked.", "properties": {"barrier for holes": {"bar": "missed, with an error in a change of 0.63 eV, where 0.5 was allowed and predicting no change gives 1.03", "least_change_taken_as_resolved": "0.65 eV"}}, "failed": {"barrier for electrons": "an error in a change of 1.63 eV, against a bar of 0.50 and 1.60 for predicting no change"}}, "known_limit": "Against 12 measured cases on GaN and SiC, ten of this method's conduction edges were within about 0.8 eV, as often high as low. MgO's was about 3 eV too low, and that of an oxide of Al and Ti 1.5 eV too high. So a change in the barrier for electrons between insulators was no better than predicting none.", "caveats": ["By our own rule, a cell is partly crystallised if its cations' strongest Bragg peak is over half a perfect crystal's. Glassy ones have 0.15 to 0.4 of it, and some lie between.", "The hybrid's gaps of these glasses can miss those of real films by about 2 eV either way. Silica's is 9.9 eV against a measured 8.9 (Afanas'ev and Stesmans, 2000), and MgO's barriers on GaN are 2.3 eV for holes and 0.1 for electrons, against a measured 1.2 and 2.8 (Supardan and colleagues, 2019)."], "quench_ps": 13.8, "partly_crystallised": false, "strongest_bragg_peak_of_the_cations": 0.268, "barriers_ev": {"electrons": 1.198, "holes": 1.284}, "r2scan_gap_at_one_k_point_ev": 2.399, "largest_force_left_ev_angstrom": 0.092, "structure_from_learned_potential": {"lattice_angstrom": [[9.567, 5.524, 0.0], [-9.567, 5.524, 0.0], [0.0, 0.0, 47.216]], "sites_fractional": [["Ga", 0.9952, 0.4949, 0.5931], ["Ga", 0.1614, 0.826, 0.5977], ["Ga", 0.0013, 0.9989, 0.5951], ["Ga", 0.1661, 0.3317, 0.5944], ["Ga", 0.3283, 0.6663, 0.5933], ["Ga", 0.3295, 0.1634, 0.5945], ["Ga", 0.4983, 0.4985, 0.5929], ["Ga", 0.6655, 0.8355, 0.5941], ["Ga", 0.4993, 0.9966, 0.5935], ["Ga", 0.6636, 0.3279, 0.5962], ["Ga", 0.8343, 0.6677, 0.5946], ["Ga", 0.8363, 0.1652, 0.5911], ["N", 0.161, 0.6643, 0.5807], ["N", 0.328, 0.9939, 0.5819], ["N", 0.1651, 0.165, 0.5807], ["N", 0.3317, 0.4999, 0.5803], ["N", 0.4975, 0.8301, 0.5802], ["N", 0.499, 0.3302, 0.5815], ["N", 0.6665, 0.6675, 0.5808], ["N", 0.8348, 0.9962, 0.58], ["N", 0.6664, 0.165, 0.5803], ["N", 0.8272, 0.4965, 0.5814], ["N", 0.0018, 0.8334, 0.5813], ["N", 0.0032, 0.3343, 0.5794], ["Ga", 0.1659, 0.6672, 0.5394], ["Ga", 0.3316, 0.9983, 0.5401], ["Ga", 0.1663, 0.1664, 0.5394], ["Ga", 0.3329, 0.5, 0.5392], ["Ga", 0.4999, 0.8328, 0.5391], ["Ga", 0.5002, 0.3327, 0.5396], ["Ga", 0.6671, 0.6672, 0.5395], ["Ga", 0.8339, 0.9988, 0.5389], ["Ga", 0.6663, 0.1669, 0.5391], ["Ga", 0.8319, 0.4994, 0.5397], ["Ga", 0.001, 0.8336, 0.5399], ["Ga", 0.0014, 0.3341, 0.5386], ["N", 0.0, 0.5, 0.5257], ["N", 0.1667, 0.8333, 0.5257], ["N", 0.0, 0.0, 0.5257], ["N", 0.1667, 0.3333, 0.5257], ["N", 0.3333, 0.6667, 0.5257], ["N", 0.3333, 0.1667, 0.5257], ["N", 0.5, 0.5, 0.5257], ["N", 0.6667, 0.8333, 0.5257], ["N", 0.5, 0.0, 0.5257], ["N", 0.6667, 0.3333, 0.5257], ["N", 0.8333, 0.6667, 0.5257], ["N", 0.8333, 0.1667, 0.5257], ["Ga", 0.0, 0.5, 0.4842], ["Ga", 0.1667, 0.8333, 0.4842], ["Ga", 0.0, 0.0, 0.4842], ["Ga", 0.1667, 0.3333, 0.4842], ["Ga", 0.3333, 0.6667, 0.4842], ["Ga", 0.3333, 0.1667, 0.4842], ["Ga", 0.5, 0.5, 0.4842], ["Ga", 0.6667, 0.8333, 0.4842], ["Ga", 0.5, 0.0, 0.4842], ["Ga", 0.6667, 0.3333, 0.4842], ["Ga", 0.8333, 0.6667, 0.4842], ["Ga", 0.8333, 0.1667, 0.4842], ["N", 0.1667, 0.6667, 0.4707], ["N", 0.3333, 1.0, 0.4707], ["N", 0.1667, 0.1667, 0.4707], ["N", 0.3333, 0.5, 0.4707], ["N", 0.5, 0.8333, 0.4707], ["N", 0.5, 0.3333, 0.4707], ["N", 0.6667, 0.6667, 0.4707], ["N", 0.8333, 1.0, 0.4707], ["N", 0.6667, 0.1667, 0.4707], ["N", 0.8333, 0.5, 0.4707], ["N", 0.0, 0.8333, 0.4707], ["N", 1.0, 0.3333, 0.4707], ["Ga", 0.1667, 0.6667, 0.4292], ["Ga", 0.3333, 1.0, 0.4292], ["Ga", 0.1667, 0.1667, 0.4292], ["Ga", 0.3333, 0.5, 0.4292], ["Ga", 0.5, 0.8333, 0.4292], ["Ga", 0.5, 0.3333, 0.4292], ["Ga", 0.6667, 0.6667, 0.4292], ["Ga", 0.8333, 1.0, 0.4292], ["Ga", 0.6667, 0.1667, 0.4292], ["Ga", 0.8333, 0.5, 0.4292], ["Ga", 0.0, 0.8333, 0.4292], ["Ga", 1.0, 0.3333, 0.4292], ["N", 0.0, 0.5, 0.4157], ["N", 0.1667, 0.8333, 0.4157], ["N", 0.0, 0.0, 0.4157], ["N", 0.1667, 0.3333, 0.4157], ["N", 0.3333, 0.6667, 0.4157], ["N", 0.3333, 0.1667, 0.4157], ["N", 0.5, 0.5, 0.4157], ["N", 0.6667, 0.8333, 0.4157], ["N", 0.5, 0.0, 0.4157], ["N", 0.6667, 0.3333, 0.4157], ["N", 0.8333, 0.6667, 0.4157], ["N", 0.8333, 0.1667, 0.4157], ["Ga", 0.0, 0.5, 0.3742], ["Ga", 0.1667, 0.8333, 0.3742], ["Ga", 0.0, 0.0, 0.3742], ["Ga", 0.1667, 0.3333, 0.3742], ["Ga", 0.3333, 0.6667, 0.3742], ["Ga", 0.3333, 0.1667, 0.3742], ["Ga", 0.5, 0.5, 0.3742], ["Ga", 0.6667, 0.8333, 0.3742], ["Ga", 0.5, 0.0, 0.3742], ["Ga", 0.6667, 0.3333, 0.3742], ["Ga", 0.8333, 0.6667, 0.3742], ["Ga", 0.8333, 0.1667, 0.3742], ["N", 0.1667, 0.6667, 0.3607], ["N", 0.3333, 1.0, 0.3607], ["N", 0.1667, 0.1667, 0.3607], ["N", 0.3333, 0.5, 0.3607], ["N", 0.5, 0.8333, 0.3607], ["N", 0.5, 0.3333, 0.3607], ["N", 0.6667, 0.6667, 0.3607], ["N", 0.8333, 1.0, 0.3607], ["N", 0.6667, 0.1667, 0.3607], ["N", 0.8333, 0.5, 0.3607], ["N", 0.0, 0.8333, 0.3607], ["N", 1.0, 0.3333, 0.3607], ["H", 0.3333, 1.0, 0.3391], ["H", 0.1667, 0.1667, 0.3391], ["H", 0.3333, 0.5, 0.3391], ["H", 0.5, 0.8333, 0.3391], ["H", 0.6667, 0.6667, 0.3391], ["H", 0.6667, 0.1667, 0.3391], ["H", 0.8333, 0.5, 0.3391], ["H", 0.0, 0.8333, 0.3391], ["H", 1.0, 0.3333, 0.3391], ["Ga", 0.0051, 0.4998, 0.999], ["Ga", 0.1653, 0.833, 0.9992], ["Ga", 0.0006, 0.0014, 0.0012], ["Ga", 0.171, 0.3328, 0.0027], ["Ga", 0.3342, 0.6699, 1.0], ["Ga", 0.3315, 0.1625, 1.0], ["Ga", 0.5017, 0.4988, 0.9993], ["Ga", 0.6687, 0.833, 0.9996], ["Ga", 0.508, 0.0054, 0.9995], ["Ga", 0.6683, 0.3324, 0.0008], ["Ga", 0.8321, 0.6639, 0.0006], ["Ga", 0.84, 0.1704, 0.9999], ["N", 0.1671, 0.6677, 0.0134], ["N", 0.3358, 0.9975, 0.0124], ["N", 0.1679, 0.165, 0.0149], ["N", 0.3383, 0.5045, 0.0131], ["N", 0.5019, 0.8358, 0.0134], ["N", 0.4998, 0.3314, 0.0134], ["N", 0.6661, 0.6647, 0.0134], ["N", 0.8325, 0.0011, 0.0135], ["N", 0.6721, 0.1687, 0.0139], ["N", 0.8378, 0.4997, 0.013], ["N", 0.9989, 0.8313, 0.0138], ["N", 0.0046, 0.3356, 0.0142], ["Ga", 0.1665, 0.6668, 0.0547], ["Ga", 0.3338, 0.9994, 0.0544], ["Ga", 0.1669, 0.1661, 0.0556], ["Ga", 0.3348, 0.5014, 0.0549], ["Ga", 0.5004, 0.8339, 0.0546], ["Ga", 0.4998, 0.3331, 0.0548], ["Ga", 0.6664, 0.6664, 0.0548], ["Ga", 0.833, 0.0003, 0.0548], ["Ga", 0.6674, 0.1667, 0.055], ["Ga", 0.8345, 0.5001, 0.0547], ["Ga", 0.0, 0.8329, 0.055], ["Ga", 0.0001, 0.3338, 0.0552], ["N", 0.0, 0.5, 0.0686], ["N", 0.1667, 0.8333, 0.0686], ["N", 0.0, 0.0, 0.0686], ["N", 0.1667, 0.3333, 0.0686], ["N", 0.3333, 0.6667, 0.0686], ["N", 0.3333, 0.1667, 0.0686], ["N", 0.5, 0.5, 0.0686], ["N", 0.6667, 0.8333, 0.0686], ["N", 0.5, 0.0, 0.0686], ["N", 0.6667, 0.3333, 0.0686], ["N", 0.8333, 0.6667, 0.0686], ["N", 0.8333, 0.1667, 0.0686], ["Ga", 0.0, 0.5, 0.11], ["Ga", 0.1667, 0.8333, 0.11], ["Ga", 0.0, 0.0, 0.11], ["Ga", 0.1667, 0.3333, 0.11], ["Ga", 0.3333, 0.6667, 0.11], ["Ga", 0.3333, 0.1667, 0.11], ["Ga", 0.5, 0.5, 0.11], ["Ga", 0.6667, 0.8333, 0.11], ["Ga", 0.5, 0.0, 0.11], ["Ga", 0.6667, 0.3333, 0.11], ["Ga", 0.8333, 0.6667, 0.11], ["Ga", 0.8333, 0.1667, 0.11], ["N", 0.1667, 0.6667, 0.1236], ["N", 0.3333, 1.0, 0.1236], ["N", 0.1667, 0.1667, 0.1236], ["N", 0.3333, 0.5, 0.1236], ["N", 0.5, 0.8333, 0.1236], ["N", 0.5, 0.3333, 0.1236], ["N", 0.6667, 0.6667, 0.1236], ["N", 0.8333, 1.0, 0.1236], ["N", 0.6667, 0.1667, 0.1236], ["N", 0.8333, 0.5, 0.1236], ["N", 0.0, 0.8333, 0.1236], ["N", 1.0, 0.3333, 0.1236], ["Ga", 0.1667, 0.6667, 0.165], ["Ga", 0.3333, 1.0, 0.165], ["Ga", 0.1667, 0.1667, 0.165], ["Ga", 0.3333, 0.5, 0.165], ["Ga", 0.5, 0.8333, 0.165], ["Ga", 0.5, 0.3333, 0.165], ["Ga", 0.6667, 0.6667, 0.165], ["Ga", 0.8333, 1.0, 0.165], ["Ga", 0.6667, 0.1667, 0.165], ["Ga", 0.8333, 0.5, 0.165], ["Ga", 0.0, 0.8333, 0.165], ["Ga", 1.0, 0.3333, 0.165], ["N", 0.0, 0.5, 0.1786], ["N", 0.1667, 0.8333, 0.1786], ["N", 0.0, 0.0, 0.1786], ["N", 0.1667, 0.3333, 0.1786], ["N", 0.3333, 0.6667, 0.1786], ["N", 0.3333, 0.1667, 0.1786], ["N", 0.5, 0.5, 0.1786], ["N", 0.6667, 0.8333, 0.1786], ["N", 0.5, 0.0, 0.1786], ["N", 0.6667, 0.3333, 0.1786], ["N", 0.8333, 0.6667, 0.1786], ["N", 0.8333, 0.1667, 0.1786], ["Ga", 0.0, 0.5, 0.22], ["Ga", 0.1667, 0.8333, 0.22], ["Ga", 0.0, 0.0, 0.22], ["Ga", 0.1667, 0.3333, 0.22], ["Ga", 0.3333, 0.6667, 0.22], ["Ga", 0.3333, 0.1667, 0.22], ["Ga", 0.5, 0.5, 0.22], ["Ga", 0.6667, 0.8333, 0.22], ["Ga", 0.5, 0.0, 0.22], ["Ga", 0.6667, 0.3333, 0.22], ["Ga", 0.8333, 0.6667, 0.22], ["Ga", 0.8333, 0.1667, 0.22], ["N", 0.1667, 0.6667, 0.2336], ["N", 0.3333, 1.0, 0.2336], ["N", 0.1667, 0.1667, 0.2336], ["N", 0.3333, 0.5, 0.2336], ["N", 0.5, 0.8333, 0.2336], ["N", 0.5, 0.3333, 0.2336], ["N", 0.6667, 0.6667, 0.2336], ["N", 0.8333, 1.0, 0.2336], ["N", 0.6667, 0.1667, 0.2336], ["N", 0.8333, 0.5, 0.2336], ["N", 0.0, 0.8333, 0.2336], ["N", 1.0, 0.3333, 0.2336], ["H", 0.3333, 1.0, 0.2552], ["H", 0.1667, 0.1667, 0.2552], ["H", 0.3333, 0.5, 0.2552], ["H", 0.5, 0.8333, 0.2552], ["H", 0.6667, 0.6667, 0.2552], ["H", 0.6667, 0.1667, 0.2552], ["H", 0.8333, 0.5, 0.2552], ["H", 0.0, 0.8333, 0.2552], ["H", 1.0, 0.3333, 0.2552], ["Sc", 0.1615, 0.6834, 0.934], ["Zr", 0.4674, 0.3946, 0.7088], ["O", 0.6433, 0.8166, 0.9612], ["Zr", 0.0771, 0.6062, 0.662], ["O", 0.97, 0.6701, 0.6868], ["O", 0.0407, 0.5018, 0.9597], ["O", 0.0774, 0.2732, 0.7387], ["O", 0.6254, 0.0729, 0.8996], ["Zr", 0.3364, 0.5211, 0.6534], ["Zr", 0.4202, 0.3999, 0.827], ["O", 0.3814, 0.5267, 0.7965], ["O", 0.1546, 0.9993, 0.685], ["O", 0.9362, 0.3962, 0.6859], ["O", 0.5006, 0.5194, 0.632], ["O", 0.3134, 0.7251, 0.8469], ["O", 0.8113, 0.8399, 0.6798], ["Sc", 0.7158, 0.2021, 0.9369], ["O", 0.3961, 0.079, 0.7525], ["O", 0.4493, 0.5524, 0.859], ["O", 0.2085, 0.3337, 0.9091], ["Sc", 0.2284, 0.4514, 0.8756], ["O", 0.3312, 0.9509, 0.8139], ["O", 0.5724, 0.4445, 0.7963], ["Zr", 0.3352, 0.3051, 0.9385], ["Zr", 0.6712, 0.4816, 0.935], ["O", 0.6041, 0.4102, 0.7403], ["O", 0.7086, 0.0726, 0.6726], ["O", 0.3256, 0.2132, 0.8033], ["O", 0.4237, 0.0461, 0.868], ["O", 0.8982, 0.2587, 0.907], ["Sc", 0.0415, 0.2949, 0.8252], ["O", 0.5084, 0.6869, 0.6741], ["Zr", 0.4464, 0.8828, 0.8756], ["O", 0.327, 0.1584, 0.6338], ["Zr", 0.5333, 0.8929, 0.6668], ["Sc", 0.6716, 0.6742, 0.6521], ["O", 0.4675, 0.2874, 0.8524], ["O", 0.5975, 0.8676, 0.8469], ["O", 0.8767, 0.1078, 0.8353], ["O", 0.4961, 0.9906, 0.6321], ["O", 0.6417, 0.5542, 0.6911], ["Sc", 0.9976, 0.838, 0.6622], ["O", 0.558, 0.8595, 0.7127], ["O", 0.8125, 0.6511, 0.9606], ["O", 0.1876, 0.3328, 0.9636], ["O", 0.6427, 0.7661, 0.7971], ["Zr", 0.6255, 0.6987, 0.8775], ["O", 0.6771, 0.3336, 0.9618], ["Sc", 0.1569, 0.7589, 0.8313], ["O", 0.4716, 0.589, 0.7371], ["Zr", 0.2377, 0.4133, 0.7617], ["O", 0.4993, 0.4692, 0.9593], ["O", 0.015, 0.0066, 0.6354], ["O", 0.9678, 0.4686, 0.6321], ["O", 0.9881, 0.9855, 0.9632], ["Zr", 0.9358, 0.4776, 0.884], ["O", 0.085, 0.4048, 0.7895], ["O", 0.1234, 0.5171, 0.9064], ["Sc", 0.7974, 0.1541, 0.8726], ["Zr", 0.5065, 0.8444, 0.941], ["Sc", 0.5722, 0.2453, 0.8815], ["O", 0.3335, 0.6997, 0.9608], ["O", 0.7524, 0.3856, 0.91], ["Zr", 0.0824, 0.3513, 0.7011], ["O", 0.653, 0.2921, 0.6359], ["O", 0.337, 0.8186, 0.9111], ["O", 0.9707, 0.9104, 0.9044], ["O", 0.208, 0.556, 0.6826], ["O", 0.8376, 0.6922, 0.6331], ["O", 0.0384, 0.399, 0.8579], ["O", 0.8706, 0.1736, 0.6289], ["O", 0.4358, 0.2162, 0.6922], ["O", 0.2874, 0.3684, 0.6873], ["Sc", 0.184, 0.1701, 0.661], ["O", 0.3105, 0.1525, 0.9614], ["Sc", 0.7677, 0.9039, 0.8257], ["O", 0.7588, 0.2977, 0.861], ["O", 0.7606, 0.7054, 0.7411], ["Sc", 0.4483, 0.7245, 0.8118], ["Sc", 0.6075, 0.6075, 0.7699], ["O", 0.1199, 0.7203, 0.7904], ["Sc", 0.8537, 0.0231, 0.6564], ["O", 0.1329, 0.8158, 0.96], ["Sc", 0.0552, 0.5522, 0.7666], ["Sc", 0.9635, 0.7849, 0.875], ["Sc", 0.6521, 0.744, 0.7106], ["Sc", 0.3052, 0.0009, 0.7104], ["O", 0.3024, 0.6593, 0.6325], ["O", 0.7094, 0.6218, 0.9024], ["O", 0.5556, 0.7958, 0.9015], ["Zr", 0.4623, 0.2664, 0.7693], ["O", 0.1993, 0.3385, 0.6331], ["O", 0.4085, 0.7879, 0.7753], ["O", 0.1261, 0.9085, 0.8499], ["O", 0.9784, 0.6217, 0.8541], ["O", 0.1998, 0.5438, 0.74], ["Zr", 0.0526, 0.349, 0.937], ["Sc", 0.3013, 0.8894, 0.7736], ["Sc", 0.8122, 0.5763, 0.72], ["O", 0.869, 0.2086, 0.961], ["O", 0.7981, 0.7861, 0.8526], ["Sc", 0.8155, 0.2801, 0.6537], ["O", 0.4919, 0.3246, 0.9128], ["O", 0.0146, 0.1771, 0.6789], ["Zr", 0.9704, 0.8317, 0.9409], ["O", 0.2161, 0.322, 0.8422], ["O", 0.672, 0.8543, 0.6337], ["O", 0.8951, 0.5101, 0.7463], ["O", 0.3368, 0.3065, 0.7465], ["O", 0.4051, 0.96, 0.6815], ["Sc", 0.3088, 0.0788, 0.8384], ["O", 0.5527, 0.0271, 0.9599], ["Sc", 0.4699, 0.1373, 0.6543], ["O", 0.1233, 0.7834, 0.637], ["O", 0.2571, 0.8212, 0.7324], ["O", 0.9961, 0.6729, 0.9097], ["Sc", 0.3819, 0.7341, 0.733]]}, "structure_after_r2scan": {"lattice_angstrom": [[9.567, 5.524, 0.0], [-9.567, 5.524, 0.0], [0.0, 0.0, 47.216]], "sites_fractional": [["Ga", 0.9937, 0.4949, 0.5934], ["Ga", 0.1597, 0.8254, 0.5982], ["Ga", 0.9998, 0.9995, 0.5952], ["Ga", 0.1652, 0.3325, 0.5942], ["Ga", 0.3309, 0.6692, 0.593], ["Ga", 0.3276, 0.1633, 0.5942], ["Ga", 0.4973, 0.499, 0.5931], ["Ga", 0.6644, 0.8359, 0.594], ["Ga", 0.498, 0.9975, 0.5929], ["Ga", 0.6623, 0.3282, 0.5961], ["Ga", 0.8326, 0.6681, 0.5947], ["Ga", 0.8352, 0.1657, 0.5911], ["N", 0.1607, 0.6643, 0.5812], ["N", 0.3259, 0.9937, 0.5818], ["N", 0.1636, 0.1654, 0.5807], ["N", 0.3313, 0.5009, 0.5802], ["N", 0.4986, 0.8325, 0.5797], ["N", 0.4976, 0.3305, 0.5815], ["N", 0.6652, 0.6678, 0.5808], ["N", 0.8339, 0.9967, 0.5801], ["N", 0.6657, 0.1659, 0.5802], ["N", 0.8264, 0.4973, 0.5815], ["N", 0.0009, 0.8338, 0.5816], ["N", 0.0021, 0.3349, 0.5795], ["Ga", 0.1657, 0.6672, 0.5397], ["Ga", 0.3311, 0.9982, 0.54], ["Ga", 0.166, 0.1664, 0.5394], ["Ga", 0.3328, 0.5001, 0.5392], ["Ga", 0.5002, 0.8332, 0.5388], ["Ga", 0.5001, 0.3328, 0.5397], ["Ga", 0.6669, 0.6673, 0.5395], ["Ga", 0.8338, 0.9989, 0.539], ["Ga", 0.6663, 0.167, 0.5391], ["Ga", 0.8318, 0.4995, 0.5398], ["Ga", 0.001, 0.8338, 0.5401], ["Ga", 0.0013, 0.3343, 0.5387], ["N", 0.0, 0.5, 0.5257], ["N", 0.1667, 0.8333, 0.5257], ["N", 0.0, 0.0, 0.5257], ["N", 0.1667, 0.3333, 0.5257], ["N", 0.3333, 0.6667, 0.5257], ["N", 0.3333, 0.1667, 0.5257], ["N", 0.5, 0.5, 0.5257], ["N", 0.6667, 0.8333, 0.5257], ["N", 0.5, 0.0, 0.5257], ["N", 0.6667, 0.3333, 0.5257], ["N", 0.8333, 0.6667, 0.5257], ["N", 0.8333, 0.1667, 0.5257], ["Ga", 0.0, 0.5, 0.4842], ["Ga", 0.1667, 0.8333, 0.4842], ["Ga", 0.0, 0.0, 0.4842], ["Ga", 0.1667, 0.3333, 0.4842], ["Ga", 0.3333, 0.6667, 0.4842], ["Ga", 0.3333, 0.1667, 0.4842], ["Ga", 0.5, 0.5, 0.4842], ["Ga", 0.6667, 0.8333, 0.4842], ["Ga", 0.5, 0.0, 0.4842], ["Ga", 0.6667, 0.3333, 0.4842], ["Ga", 0.8333, 0.6667, 0.4842], ["Ga", 0.8333, 0.1667, 0.4842], ["N", 0.1667, 0.6667, 0.4707], ["N", 0.3333, 1.0, 0.4707], ["N", 0.1667, 0.1667, 0.4707], ["N", 0.3333, 0.5, 0.4707], ["N", 0.5, 0.8333, 0.4707], ["N", 0.5, 0.3333, 0.4707], ["N", 0.6667, 0.6667, 0.4707], ["N", 0.8333, 1.0, 0.4707], ["N", 0.6667, 0.1667, 0.4707], ["N", 0.8333, 0.5, 0.4707], ["N", 0.0, 0.8333, 0.4707], ["N", 1.0, 0.3333, 0.4707], ["Ga", 0.1667, 0.6667, 0.4292], ["Ga", 0.3333, 1.0, 0.4292], ["Ga", 0.1667, 0.1667, 0.4292], ["Ga", 0.3333, 0.5, 0.4292], ["Ga", 0.5, 0.8333, 0.4292], ["Ga", 0.5, 0.3333, 0.4292], ["Ga", 0.6667, 0.6667, 0.4292], ["Ga", 0.8333, 1.0, 0.4292], ["Ga", 0.6667, 0.1667, 0.4292], ["Ga", 0.8333, 0.5, 0.4292], ["Ga", 0.0, 0.8333, 0.4292], ["Ga", 1.0, 0.3333, 0.4292], ["N", 0.0, 0.5, 0.4157], ["N", 0.1667, 0.8333, 0.4157], ["N", 0.0, 0.0, 0.4157], ["N", 0.1667, 0.3333, 0.4157], ["N", 0.3333, 0.6667, 0.4157], ["N", 0.3333, 0.1667, 0.4157], ["N", 0.5, 0.5, 0.4157], ["N", 0.6667, 0.8333, 0.4157], ["N", 0.5, 0.0, 0.4157], ["N", 0.6667, 0.3333, 0.4157], ["N", 0.8333, 0.6667, 0.4157], ["N", 0.8333, 0.1667, 0.4157], ["Ga", 0.0, 0.5, 0.3742], ["Ga", 0.1667, 0.8333, 0.3742], ["Ga", 0.0, 0.0, 0.3742], ["Ga", 0.1667, 0.3333, 0.3742], ["Ga", 0.3333, 0.6667, 0.3742], ["Ga", 0.3333, 0.1667, 0.3742], ["Ga", 0.5, 0.5, 0.3742], ["Ga", 0.6667, 0.8333, 0.3742], ["Ga", 0.5, 0.0, 0.3742], ["Ga", 0.6667, 0.3333, 0.3742], ["Ga", 0.8333, 0.6667, 0.3742], ["Ga", 0.8333, 0.1667, 0.3742], ["N", 0.1667, 0.6667, 0.3607], ["N", 0.3333, 1.0, 0.3607], ["N", 0.1667, 0.1667, 0.3607], ["N", 0.3333, 0.5, 0.3607], ["N", 0.5, 0.8333, 0.3607], ["N", 0.5, 0.3333, 0.3607], ["N", 0.6667, 0.6667, 0.3607], ["N", 0.8333, 1.0, 0.3607], ["N", 0.6667, 0.1667, 0.3607], ["N", 0.8333, 0.5, 0.3607], ["N", 0.0, 0.8333, 0.3607], ["N", 1.0, 0.3333, 0.3607], ["H", 0.3333, 1.0, 0.3391], ["H", 0.1667, 0.1667, 0.3391], ["H", 0.3333, 0.5, 0.3391], ["H", 0.5, 0.8333, 0.3391], ["H", 0.6667, 0.6667, 0.3391], ["H", 0.6667, 0.1667, 0.3391], ["H", 0.8333, 0.5, 0.3391], ["H", 0.0, 0.8333, 0.3391], ["H", 1.0, 0.3333, 0.3391], ["Ga", 0.006, 0.5017, 0.9989], ["Ga", 0.1657, 0.8346, 0.9993], ["Ga", 0.0007, 0.0025, 0.0011], ["Ga", 0.1713, 0.334, 0.0025], ["Ga", 0.3346, 0.6713, 0.0001], ["Ga", 0.3323, 0.1644, 0.9998], ["Ga", 0.5019, 0.5002, 0.9994], ["Ga", 0.6693, 0.8338, 0.9996], ["Ga", 0.5095, 0.0077, 0.9995], ["Ga", 0.669, 0.3346, 0.0007], ["Ga", 0.8332, 0.6658, 0.0008], ["Ga", 0.8405, 0.1722, 0.9995], ["N", 0.1679, 0.6695, 0.0134], ["N", 0.337, 0.9994, 0.0123], ["N", 0.1685, 0.1663, 0.0147], ["N", 0.3386, 0.5056, 0.0131], ["N", 0.5027, 0.8374, 0.0134], ["N", 0.5004, 0.3329, 0.0134], ["N", 0.6667, 0.6657, 0.0135], ["N", 0.833, 0.0028, 0.0134], ["N", 0.6733, 0.1711, 0.0138], ["N", 0.8387, 0.5012, 0.0131], ["N", 0.9997, 0.8331, 0.014], ["N", 0.0054, 0.3371, 0.0141], ["Ga", 0.1665, 0.667, 0.0547], ["Ga", 0.3339, 0.9996, 0.0543], ["Ga", 0.1669, 0.1662, 0.0555], ["Ga", 0.3347, 0.5015, 0.0549], ["Ga", 0.5004, 0.8342, 0.0546], ["Ga", 0.4998, 0.3332, 0.0548], ["Ga", 0.6664, 0.6665, 0.0549], ["Ga", 0.8329, 0.0005, 0.0547], ["Ga", 0.6676, 0.167, 0.055], ["Ga", 0.8346, 0.5003, 0.0547], ["Ga", 0.0001, 0.8331, 0.055], ["Ga", 0.0002, 0.3339, 0.0551], ["N", 0.0, 0.5, 0.0686], ["N", 0.1667, 0.8333, 0.0686], ["N", 0.0, 0.0, 0.0686], ["N", 0.1667, 0.3333, 0.0686], ["N", 0.3333, 0.6667, 0.0686], ["N", 0.3333, 0.1667, 0.0686], ["N", 0.5, 0.5, 0.0686], ["N", 0.6667, 0.8333, 0.0686], ["N", 0.5, 0.0, 0.0686], ["N", 0.6667, 0.3333, 0.0686], ["N", 0.8333, 0.6667, 0.0686], ["N", 0.8333, 0.1667, 0.0686], ["Ga", 0.0, 0.5, 0.11], ["Ga", 0.1667, 0.8333, 0.11], ["Ga", 0.0, 0.0, 0.11], ["Ga", 0.1667, 0.3333, 0.11], ["Ga", 0.3333, 0.6667, 0.11], ["Ga", 0.3333, 0.1667, 0.11], ["Ga", 0.5, 0.5, 0.11], ["Ga", 0.6667, 0.8333, 0.11], ["Ga", 0.5, 0.0, 0.11], ["Ga", 0.6667, 0.3333, 0.11], ["Ga", 0.8333, 0.6667, 0.11], ["Ga", 0.8333, 0.1667, 0.11], ["N", 0.1667, 0.6667, 0.1236], ["N", 0.3333, 1.0, 0.1236], ["N", 0.1667, 0.1667, 0.1236], ["N", 0.3333, 0.5, 0.1236], ["N", 0.5, 0.8333, 0.1236], ["N", 0.5, 0.3333, 0.1236], ["N", 0.6667, 0.6667, 0.1236], ["N", 0.8333, 1.0, 0.1236], ["N", 0.6667, 0.1667, 0.1236], ["N", 0.8333, 0.5, 0.1236], ["N", 0.0, 0.8333, 0.1236], ["N", 1.0, 0.3333, 0.1236], ["Ga", 0.1667, 0.6667, 0.165], ["Ga", 0.3333, 1.0, 0.165], ["Ga", 0.1667, 0.1667, 0.165], ["Ga", 0.3333, 0.5, 0.165], ["Ga", 0.5, 0.8333, 0.165], ["Ga", 0.5, 0.3333, 0.165], ["Ga", 0.6667, 0.6667, 0.165], ["Ga", 0.8333, 1.0, 0.165], ["Ga", 0.6667, 0.1667, 0.165], ["Ga", 0.8333, 0.5, 0.165], ["Ga", 0.0, 0.8333, 0.165], ["Ga", 1.0, 0.3333, 0.165], ["N", 0.0, 0.5, 0.1786], ["N", 0.1667, 0.8333, 0.1786], ["N", 0.0, 0.0, 0.1786], ["N", 0.1667, 0.3333, 0.1786], ["N", 0.3333, 0.6667, 0.1786], ["N", 0.3333, 0.1667, 0.1786], ["N", 0.5, 0.5, 0.1786], ["N", 0.6667, 0.8333, 0.1786], ["N", 0.5, 0.0, 0.1786], ["N", 0.6667, 0.3333, 0.1786], ["N", 0.8333, 0.6667, 0.1786], ["N", 0.8333, 0.1667, 0.1786], ["Ga", 0.0, 0.5, 0.22], ["Ga", 0.1667, 0.8333, 0.22], ["Ga", 0.0, 0.0, 0.22], ["Ga", 0.1667, 0.3333, 0.22], ["Ga", 0.3333, 0.6667, 0.22], ["Ga", 0.3333, 0.1667, 0.22], ["Ga", 0.5, 0.5, 0.22], ["Ga", 0.6667, 0.8333, 0.22], ["Ga", 0.5, 0.0, 0.22], ["Ga", 0.6667, 0.3333, 0.22], ["Ga", 0.8333, 0.6667, 0.22], ["Ga", 0.8333, 0.1667, 0.22], ["N", 0.1667, 0.6667, 0.2336], ["N", 0.3333, 1.0, 0.2336], ["N", 0.1667, 0.1667, 0.2336], ["N", 0.3333, 0.5, 0.2336], ["N", 0.5, 0.8333, 0.2336], ["N", 0.5, 0.3333, 0.2336], ["N", 0.6667, 0.6667, 0.2336], ["N", 0.8333, 1.0, 0.2336], ["N", 0.6667, 0.1667, 0.2336], ["N", 0.8333, 0.5, 0.2336], ["N", 0.0, 0.8333, 0.2336], ["N", 1.0, 0.3333, 0.2336], ["H", 0.3333, 1.0, 0.2552], ["H", 0.1667, 0.1667, 0.2552], ["H", 0.3333, 0.5, 0.2552], ["H", 0.5, 0.8333, 0.2552], ["H", 0.6667, 0.6667, 0.2552], ["H", 0.6667, 0.1667, 0.2552], ["H", 0.8333, 0.5, 0.2552], ["H", 0.0, 0.8333, 0.2552], ["H", 1.0, 0.3333, 0.2552], ["Sc", 0.1646, 0.6901, 0.9342], ["Zr", 0.4616, 0.392, 0.7083], ["O", 0.6435, 0.8161, 0.9614], ["Zr", 0.0585, 0.6018, 0.6633], ["O", 0.9552, 0.6698, 0.6876], ["O", 0.0424, 0.5059, 0.9598], ["O", 0.0864, 0.2874, 0.7391], ["O", 0.6286, 0.087, 0.8986], ["Zr", 0.3321, 0.5241, 0.6531], ["Zr", 0.4227, 0.4113, 0.8267], ["O", 0.3903, 0.5478, 0.7971], ["O", 0.146, 0.0009, 0.6849], ["O", 0.9275, 0.3965, 0.6866], ["O", 0.4963, 0.5189, 0.6321], ["O", 0.3176, 0.74, 0.8472], ["O", 0.8053, 0.841, 0.6798], ["Sc", 0.7178, 0.2099, 0.9366], ["O", 0.3854, 0.0872, 0.7518], ["O", 0.4519, 0.561, 0.86], ["O", 0.2089, 0.3397, 0.9088], ["Sc", 0.2308, 0.4601, 0.8757], ["O", 0.3349, 0.9617, 0.8142], ["O", 0.573, 0.4586, 0.7951], ["Zr", 0.3349, 0.3081, 0.9383], ["Zr", 0.672, 0.4886, 0.9353], ["O", 0.6026, 0.3981, 0.7375], ["O", 0.6969, 0.0711, 0.6714], ["O", 0.3296, 0.2248, 0.8036], ["O", 0.4221, 0.0569, 0.8686], ["O", 0.8993, 0.2695, 0.9069], ["Sc", 0.0448, 0.3109, 0.8246], ["O", 0.5019, 0.6848, 0.6746], ["Zr", 0.4502, 0.8965, 0.8764], ["O", 0.32, 0.1567, 0.6334], ["Zr", 0.5207, 0.8875, 0.6654], ["Sc", 0.6657, 0.673, 0.6524], ["O", 0.4739, 0.3013, 0.8519], ["O", 0.6014, 0.8823, 0.8478], ["O", 0.8805, 0.1234, 0.8352], ["O", 0.4882, 0.9902, 0.6313], ["O", 0.6334, 0.5561, 0.6914], ["Sc", 0.9899, 0.8391, 0.6624], ["O", 0.5527, 0.8634, 0.7114], ["O", 0.814, 0.6537, 0.9611], ["O", 0.1876, 0.3348, 0.9635], ["O", 0.6457, 0.7893, 0.7973], ["Zr", 0.6283, 0.7096, 0.878], ["O", 0.6767, 0.3382, 0.9617], ["Sc", 0.1591, 0.7708, 0.8314], ["O", 0.4634, 0.6007, 0.7388], ["Zr", 0.2477, 0.4365, 0.761], ["O", 0.4978, 0.4726, 0.9595], ["O", 0.0088, 0.0078, 0.6355], ["O", 0.9615, 0.4668, 0.6322], ["O", 0.9859, 0.9854, 0.9632], ["Zr", 0.9387, 0.4882, 0.8843], ["O", 0.0962, 0.4271, 0.7894], ["O", 0.1268, 0.5252, 0.9065], ["Sc", 0.8014, 0.1688, 0.872], ["Zr", 0.5078, 0.8467, 0.9415], ["Sc", 0.5741, 0.2558, 0.8814], ["O", 0.3341, 0.7011, 0.961], ["O", 0.7547, 0.3959, 0.9103], ["Zr", 0.0788, 0.3547, 0.7013], ["O", 0.6474, 0.2898, 0.6356], ["O", 0.3404, 0.8273, 0.9118], ["O", 0.9785, 0.9207, 0.9046], ["O", 0.1976, 0.5556, 0.6806], ["O", 0.8316, 0.6918, 0.6332], ["O", 0.0395, 0.4077, 0.8582], ["O", 0.866, 0.1737, 0.6288], ["O", 0.4255, 0.215, 0.691], ["O", 0.2821, 0.3704, 0.6871], ["Sc", 0.1779, 0.1718, 0.6608], ["O", 0.3133, 0.1565, 0.9613], ["Sc", 0.7707, 0.9189, 0.8264], ["O", 0.7617, 0.3127, 0.8609], ["O", 0.749, 0.7046, 0.7416], ["Sc", 0.4498, 0.7445, 0.8121], ["Sc", 0.6015, 0.626, 0.7718], ["O", 0.1188, 0.7334, 0.7906], ["Sc", 0.8455, 0.0233, 0.6567], ["O", 0.1327, 0.8189, 0.9603], ["Sc", 0.057, 0.5672, 0.7662], ["Sc", 0.9661, 0.7962, 0.8745], ["Sc", 0.6454, 0.7471, 0.7105], ["Sc", 0.2973, 0.0037, 0.7099], ["O", 0.3249, 0.6774, 0.6322], ["O", 0.7126, 0.6348, 0.9036], ["O", 0.559, 0.8071, 0.9019], ["Zr", 0.4655, 0.2759, 0.769], ["O", 0.1948, 0.3411, 0.6329], ["O", 0.4074, 0.8025, 0.7752], ["O", 0.127, 0.9203, 0.8493], ["O", 0.9825, 0.6334, 0.8545], ["O", 0.1968, 0.5561, 0.7385], ["Zr", 0.0542, 0.3544, 0.9368], ["Sc", 0.2965, 0.9014, 0.7738], ["Sc", 0.7997, 0.5729, 0.7212], ["O", 0.8696, 0.2129, 0.9607], ["O", 0.8001, 0.7978, 0.8529], ["Sc", 0.8084, 0.2773, 0.6539], ["O", 0.4932, 0.3329, 0.9127], ["O", 0.0076, 0.1792, 0.6791], ["Zr", 0.9706, 0.8338, 0.9406], ["O", 0.2188, 0.3363, 0.8414], ["O", 0.6671, 0.853, 0.6336], ["O", 0.8903, 0.5177, 0.7479], ["O", 0.3443, 0.3247, 0.7472], ["O", 0.3948, 0.9571, 0.681], ["Sc", 0.3117, 0.0905, 0.8382], ["O", 0.557, 0.0305, 0.96], ["Sc", 0.463, 0.1345, 0.6538], ["O", 0.1152, 0.7791, 0.6375], ["O", 0.2493, 0.8275, 0.7328], ["O", 0.999, 0.6812, 0.91], ["Sc", 0.3795, 0.7474, 0.7331]]}, "definitions": "The barrier for holes is the channel's valence edge less the insulator's, and that for electrons is the insulator's conduction edge less the channel's. By our own rule, the glass's valence edge passes over one filled level for every 20 anions, which in oxides usually puts it 0.2 to 0.7 eV under the highest, and with nitrogen can put it further. Its conduction edge passes over up to as many empty levels that are spread over fewer than ten atoms.", "run_times": ["r²SCAN and HSE06 on the channel's crystal (4 atoms): 11 s on 16 vCPUs (Intel Xeon).", "melt, quench and vibrations of the glass with PET-MAD, 6 runs (108 atoms): 1,836 to 2,384 s each on 4 vCPUs (AMD EPYC).", "r²SCAN relaxation of the glass in the DFT code, 6 runs (108 atoms): 117 to 609 s each on 16 vCPUs (AMD EPYC, Intel Xeon).", "levels of the glass in the DFT code, once with HSE06 and twice with dielectric-dependent PBE0, 6 runs (108 atoms): 247 to 283 s each on 16 vCPUs (AMD EPYC).", "melt and quench of the insulator on the channel with PET-MAD, 10 runs (285 atoms): 759 to 3,774 s each on 16 vCPUs (AMD EPYC, Intel Xeon).", "r²SCAN relaxation of the stack in the DFT code, 10 runs (375 atoms): 328 to 643 s each on 16 vCPUs (AMD EPYC, Intel Xeon)."]}